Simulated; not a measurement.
{"formula": "CoPd6Cu5", "space_group": "Immm", "property": "magnetic ground state among collinear orders", "method": {"name": "r²SCAN", "program": "dft", "known_error": "On metals of V to Ni other than oxides and halides in our tests, it told rightly whether a magnet has a net moment or is an antiferromagnet in 82 of 96, made strong magnets' net moments 14% too large on average, and gave moments to 13 of 22 that have no magnetic order. Its competing phases and elements may have used any of our builds. Put on one zero, their energies agreed within 0.13 meV per atom in nine of ten, but about one magnetic run in fifty ended in another state."}, "notes": ["The moments are spins alone, and a site's is that within a sphere whose radius is about 0.4 of its atom's shortest bond.", "A label such as Pd1 counts that element's sites, in the structure's order.", "Moments that are too large can reverse the polarisation's sign, as they do in iron.", "In our tests r²SCAN made most magnetic metals' net moments too large, a few by over half. A weak moment can be several times too large, and even a large one may not be real."], "caution": "Some of these results are doubtful; see the notes after them.", "structure": {"cell": {"a": 4.222, "b": 5.965, "c": 12.651}, "sites": [["Co", "2a", 0, 0, 0], ["Pd", "4h", 0, 0.2496, 0.5], ["Pd", "8l", 0, 0.2496, 0.1661], ["Cu", "2d", 0.5, 0, 0.5], ["Cu", "4i", 0, 0, 0.3328], ["Cu", "4j", 0.5, 0, 0.1674]], "relaxed_in": "r²SCAN", "starting_structure": "a calculated one from the Alexandria database"}, "values": {"magnetic_order": "ferromagnetic", "kind_of_order_is_decided_in_this_method": true, "net_moment_μB_per_formula_unit": 2.88, "magnetisation_T": 0.21, "site_moments_μB": {"Co": 2.35, "Pd1": 0.1, "Pd2": 0.08, "Cu1": 0.03}, "spin_polarisation_at_fermi_level_percent": -53, "list_of_orders": [{"order": "parallel spins", "energy_meV_per_magnetic_atom": 0}, {"order": "spins opposed in none of the Co–Co pairs at 4.22 Å, none at 5.97 Å and 1/3 at 7.31 Å", "energy_meV_per_magnetic_atom": 13.9}, {"order": "spins opposed in none of the Co–Co pairs at 4.22 Å, none at 5.97 Å and 2/3 at 7.31 Å", "energy_meV_per_magnetic_atom": 22}, {"order": "spins opposed in all of the Co–Co pairs at 4.22 Å, none at 5.97 Å and 2/3 at 7.31 Å", "energy_meV_per_magnetic_atom": 29}]}, "ground_state": {"method": "r²SCAN", "program": "dft", "energy_above_hull_meV_per_atom": 0}, "notes_on_the_results": {"notes": ["By their coarse meshes of k-points, the list's energies can be several meV off.", "The polarisation is averaged over about 0.1 eV, and is negative since it favours the minority spin.", "This is the lowest state found from seven collinear starts. The list's distances and energies, per Co, are from rougher runs with fewer k-points, on the structure relaxed from parallel spins. With the full k-points, and relaxed only where that promised a gain, the best other state of short period (spins opposed in none of the pairs at 4.22 Å, none at 5.97 Å and 2/3 at 7.31 Å) lies 148 meV per Co higher. An order that turns over less often, as with two layers up and two down, or unevenly, as with one spin in four, lies closer to parallel spins, at +110 meV per Co with the full k-points, but isn't counted as the best other state. The list leaves out further states, from +31 up."]}}